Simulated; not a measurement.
{"formula": "BaF2", "space_group": "Fm-3m", "property": "the elastic constants, and the bulk, shear and Young's moduli", "method": {"name": "small strains, starting from the crystal as relaxed in BLYP", "program": "our DFT code", "run_in": "BLYP", "as_run": ["Our DFT code strained the relaxed crystal, in BLYP."], "in_general": "The cell is strained slightly along each independent direction, its atoms are relaxed, and the elastic constants are read from the stresses, in the ground state's own method and magnetic order. The moduli are Hill's means for a dense polycrystal at 0 K. They say how a perfect crystal gives at first, and nothing of when it yields or breaks. Our DFT code, VASP or ABINIT gives the forces and stresses, and our own scripts fit the constants to them. Outside our DFT code they also relax the atoms, and they correct VASP's stress for its cutoff."}, "notes": ["Our DFT code strained the relaxed crystal, in BLYP."], "structure": {"cell": {"a": 6.317}, "sites": [["Ba", "4a", 0, 0, 0], ["F", "8c", 0.25, 0.25, 0.25]], "relaxed_in": "BLYP", "starting_structure": "a measured one from the Crystallography Open Database"}, "values": {"bulk_modulus_in_GPa": 51, "shear_modulus_in_GPa": 23, "Young's_modulus_in_GPa": 61}, "notes_on_the_results": {"notes": ["Elastic constants in GPa (atoms relaxed under strains of about 1%): C₁₁ = 83.9, C₁₂ = 34.4, C₄₄ = 22.4.", "A polycrystal, by Hill's mean: bulk modulus 50.9 GPa, shear modulus 23.3 GPa, Young's modulus 60.7 GPa, Poisson's ratio 0.30."]}, "run_times": {"this_calculation": ["Our DFT code, BLYP relaxation in a fixed cell for the elastic constants, 2 runs (3 atoms, 7×7×7 k-mesh, 3 steps): 4 s each on 4 vCPUs (Intel Xeon)."]}}